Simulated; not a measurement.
{"formula": "CaRh4Sb2", "space_group": "P4_2/mnm", "property": "plasma frequency and Fermi velocity", "method": {"name": "r²SCAN", "program": "The DFT code and BoltzTraP2 26.3.1", "known_error": "In our tests on 28 metals, its plasma frequencies missed the measured ones by 13% in the median and were mostly too high, most of all in the magnets Fe and FeSn, at 1.7 and 2.6 times the measured."}, "notes": ["BoltzTraP2 interpolated the bands from 539 irreducible k-points. The sums over the Fermi surface are at 300 K, without spin–orbit coupling. The plasma frequency is Drude's, unscreened. All electrons are taken to have one mean free path λ, which isn't calculated. Correlations that make electrons heavier are left out."], "values": {"plasma_frequency_eV": 3.8, "rms_fermi_velocity_1e5_m_per_s": 4.17, "resistivity_times_mean_free_path_1e-16_ohm_m2": 14.8, "lowest_plasma_frequency_eV": 2.68, "highest_plasma_frequency_eV": 5.38, "resistivity_times_mean_free_path_along_best_axis_1e-16_ohm_m2": 7.32, "resistivity_times_mean_free_path_along_worst_axis_1e-16_ohm_m2": 30.4}, "structure": {"cell": {"a": 8.001, "c": 4.032}, "sites": [["Ca", "2a", 0, 0, 0], ["Rh", "8i", 0.1545, 0.5768, 0], ["Sb", "4f", 0.2721, 0.2721, 0]], "relaxed_in": "r²SCAN", "starting_structure": "a calculated one from the Alexandria database"}, "ground_state": {"method": "r²SCAN", "program": "dft", "energy_above_hull_meV_per_atom": 40, "magnetic_order": "none"}, "notes_on_the_results": {"notes": ["The plasma frequency is 2.68 eV in the ab plane and 5.38 along c, with a root mean square of 3.80. On their own k-mesh, these sums have 0.59 states per eV and atom at the Fermi level.", "The resistivity times λ is 30.4 × 10⁻¹⁶ Ω m² in the ab plane and 7.32 along c, with a harmonic mean of 14.8."]}, "run_times": {"this_property": ["r²SCAN single point with band energies, 7 runs (14 atoms, 180 k-points): from 10 s (bands at 42 k-points) to 33 s (bands at 539 k-points) on 16 vCPUs, summing to 2.5 min.", "BoltzTraP2, band interpolation and Boltzmann transport, 4 runs (14 atoms, 9 bands): from 3 s (42 irreducible k-points) to 5 s (539 irreducible k-points) on 4 vCPUs (Intel Xeon), summing to 16 s.", "Together these used 42 vCPU-minutes."]}}